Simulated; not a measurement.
{"conductor": "CuAl2 (θ phase)", "space_group": "I4/mcm (140)", "shape": "a free-standing (101) film with both faces ending in Al that, as cut, lies 0.34 Å above the next layer, of Cu", "atoms_in_the_bare_cut's_repeat": "Al20Cu10", "nominal_thickness_nm_at_r²SCAN's_lattice": 1.87, "series": ["The (101) films of CuAl2 (θ phase) with both faces ending in Al that, as cut, lies 0.34 Å above the next layer, of Cu", "Conductors' bare films of about 1.8 nm in thickness"], "about": "The ballistic conductance counts the channels that are open along the current, with the atoms at rest. It's the most that this perfect periodic structure could pass, with ideal contacts, and isn't a resistivity: a real line conducts far less once it's longer than a mean free path, and roughness can scatter its surface's states most.", "method": "Plane-wave PAW DFT in VASP, in r²SCAN, PBEsol and RPBE, at 450 eV, with the datasets Al and Cu, about 15 Å of vacuum and no dipole correction. The structure is r²SCAN's, and in PBEsol and RPBE it's scaled evenly to that method's own bulk volume, without being relaxed again. The self-consistent run, which gives the work function, has a Gaussian smearing of 0.06 eV, and k-points that span 60 Å or more. In its fixed potential we took the bands and their slopes at 192 k-points in r²SCAN. Our own script then continued each level linearly across its cell of that mesh, found the chemical potential at 300 K, and averaged the number of open channels over the electrons' energies. The bulk's values are calculated likewise, along the same direction. The nominal thickness is that of a layer that holds the conductor's atoms at the bulk's mean volume for an atom. The excess energy is at 0 K, over as much of the bulk crystal as its atoms make. 1 fΩ m² is 10⁻¹⁵ Ω m², and one quantum is 77.5 µS.", "structure_found_by": "It's a flat cut through the crystal. It keeps r²SCAN's bulk lattice along its plane, in the shortest repeat. PBEsol relaxed all its atoms, both as cut and from a shaken start with no symmetry. The shaken one ended no lower, to within 9 meV, so r²SCAN then relaxed the other. Longer repeats and other packings weren't searched, so it needn't be the lowest form, and a real film might reconstruct or break up. r²SCAN's relaxation has 0.1 eV of smearing, and k-points that span 40 Å or more. With those it also tried a start with parallel moments and one with mixed signs. No moment of 0.1 μB stayed that lowers the cell by 3 meV, so the final runs start with no spin.", "tests": "Our sums gave free electrons' exact conductance within 1% in one, two and three dimensions, but they can miscount at a node or a small gap, usually upwards, unless the mesh there is very fine. Several metals' bulk conductances are within about 1% of those that a second code, our DFT code, gave by another method, and CoSi's and CuAl2's within 3%. A finer mesh moved most tested bulks' by at most about 1%. In seven films, of Cu, Ru, Mo, NiAl, MoP, CoSi and NbAs, a cutoff of 600 eV, 5 Å more vacuum, denser k-points or a finer mesh for the bands moved r²SCAN's conductance by at most 1.1%, its excess energy by 0.4% and its work function by 0.03 eV (0.7%). ", "lab_check": "The conductance hasn't been checked against measurements. The work functions missed our check, on 24 clean faces of ten elements, in films of 1.5 nm or more, against Derry, Kern and Worth's recommended values (as arXiv:1902.07811 quotes them). On average r²SCAN's were 0.28 eV (5.9%) off, PBEsol's 0.20 eV (4.2%) and RPBE's 0.41 eV (8.7%), mostly too low, where our mark was 5%. Their changes between faces were 38 to 43% off, against a mark of 35%, though about 89% had the right sign.", "results": {"r²SCAN": {"ballistic_conductance_along": {"[1-1-1]": {"in_quanta_of_2e2_over_h_per_nm_of_width": 14.5, "per_area_of_the_cross_section_per_fOhm_m2": 0.602, "the_bulk's_per_fOhm_m2": 0.955, "over_the_bulk's": 0.63, "quanta_with_the_chemical_potential_shifted_by_eV": {"-0.2": 13.2, "-0.1": 14.6, "+0.1": 14.0, "+0.2": 13.7}, "conductivity_over_the_bulk's_if_all_states_had_one_lifetime": 0.39}, "[010]": {"in_quanta_of_2e2_over_h_per_nm_of_width": 14.1, "per_area_of_the_cross_section_per_fOhm_m2": 0.582, "the_bulk's_per_fOhm_m2": 0.928, "over_the_bulk's": 0.627, "quanta_with_the_chemical_potential_shifted_by_eV": {"-0.2": 14.0, "-0.1": 14.7, "+0.1": 13.5, "+0.2": 14.3}, "conductivity_over_the_bulk's_if_all_states_had_one_lifetime": 0.393}}, "density_of_states_at_the_chemical_potential_per_eV_and_atom_of_the_conductor": 0.336, "the_bulk's_density_of_states": 0.309, "work_function_eV": 4.61, "excess_energy_eV_per_atom": 0.118, "excess_energy_per_nominal_surface_J_m2": 1.23}, "PBEsol": {"lengths_scaled_by": 1.0025, "ballistic_conductance_along": {"[1-1-1]": {"in_quanta_of_2e2_over_h_per_nm_of_width": 15.2, "per_area_of_the_cross_section_per_fOhm_m2": 0.626, "the_bulk's_per_fOhm_m2": 0.983, "over_the_bulk's": 0.636, "quanta_with_the_chemical_potential_shifted_by_eV": {"-0.2": 14.0, "-0.1": 15.1, "+0.1": 14.4, "+0.2": 14.2}, "conductivity_over_the_bulk's_if_all_states_had_one_lifetime": 0.398}, "[010]": {"in_quanta_of_2e2_over_h_per_nm_of_width": 14.9, "per_area_of_the_cross_section_per_fOhm_m2": 0.617, "the_bulk's_per_fOhm_m2": 0.954, "over_the_bulk's": 0.647, "quanta_with_the_chemical_potential_shifted_by_eV": {"-0.2": 14.7, "-0.1": 15.5, "+0.1": 14.0, "+0.2": 15.2}, "conductivity_over_the_bulk's_if_all_states_had_one_lifetime": 0.413}}, "density_of_states_at_the_chemical_potential_per_eV_and_atom_of_the_conductor": 0.351, "the_bulk's_density_of_states": 0.327, "work_function_eV": 4.56, "excess_energy_eV_per_atom": 0.128, "excess_energy_per_nominal_surface_J_m2": 1.33}, "RPBE": {"lengths_scaled_by": 1.0202, "ballistic_conductance_along": {"[1-1-1]": {"in_quanta_of_2e2_over_h_per_nm_of_width": 15.1, "per_area_of_the_cross_section_per_fOhm_m2": 0.614, "the_bulk's_per_fOhm_m2": 0.971, "over_the_bulk's": 0.632, "quanta_with_the_chemical_potential_shifted_by_eV": {"-0.2": 14.2, "-0.1": 14.9, "+0.1": 14.4, "+0.2": 14.1}, "conductivity_over_the_bulk's_if_all_states_had_one_lifetime": 0.398}, "[010]": {"in_quanta_of_2e2_over_h_per_nm_of_width": 14.8, "per_area_of_the_cross_section_per_fOhm_m2": 0.602, "the_bulk's_per_fOhm_m2": 0.943, "over_the_bulk's": 0.639, "quanta_with_the_chemical_potential_shifted_by_eV": {"-0.2": 14.7, "-0.1": 15.4, "+0.1": 13.9, "+0.2": 15.1}, "conductivity_over_the_bulk's_if_all_states_had_one_lifetime": 0.403}}, "density_of_states_at_the_chemical_potential_per_eV_and_atom_of_the_conductor": 0.364, "the_bulk's_density_of_states": 0.335, "work_function_eV": 4.39, "excess_energy_eV_per_atom": 0.1, "excess_energy_per_nominal_surface_J_m2": 1.0}}, "agreement_on_the_conductance_per_area": {"[1-1-1]": {"range_across_methods_as_percent_of_their_mean": 4, "it_is": "below the bulk's in every method"}, "[010]": {"range_across_methods_as_percent_of_their_mean": 6, "it_is": "below the bulk's in every method"}}, "inside_the_film": {"about": "In r²SCAN. The shares of the conductance along [1-1-1] weigh each state by its projections on the atoms' spheres, which favour d orbitals.", "layers": 30, "spacings_of_the_top_layers_in_the_bulk_and_here_A": [[0.34, 0.261], [0.34, 0.408], [1.192, 1.153]], "percent_of_the_conductance_by_layer_from_the_top": [["Al", 2.5], ["Cu", 5.3], ["Al", 2.0], ["Al", 1.9], ["Cu", 5.3], ["Al", 2.1], ["Al", 2.1], ["Cu", 5.6], ["Al", 2.4], ["Al", 2.4], ["Cu", 5.8], ["Al", 2.1], ["Al", 2.2], ["Cu", 5.8], ["Al", 2.4], ["Al", 2.4], ["Cu", 5.8], ["Al", 2.2], ["Al", 2.1], ["Cu", 5.8], ["Al", 2.4], ["Al", 2.4], ["Cu", 5.6], ["Al", 2.1], ["Al", 2.1], ["Cu", 5.3], ["Al", 1.9], ["Al", 2.0], ["Cu", 5.3], ["Al", 2.5]]}, "structure_in_r²SCAN": {"repeat_A": [[4.8699, 0.0, 0.0], [1.1798, 4.7248, 0.0]], "currents'_directions": {"[1-1-1]": [1.0, 0.0, 0.0], "[010]": [0.616, -0.788, 0.0]}, "atoms_A": [["Al", 0.734, 2.669, 7.544], ["Cu", 3.151, 2.485, 7.804], ["Al", 3.147, 4.993, 8.212], ["Al", -0.423, 0.919, 9.365], ["Cu", 4.426, 3.447, 9.705], ["Al", 1.996, 2.796, 10.046], ["Al", 3.188, 5.075, 11.231], ["Cu", 0.748, 4.396, 11.578], ["Al", 4.356, 2.197, 11.911], ["Al", 2.006, 2.786, 13.101], ["Cu", 1.926, 5.314, 13.446], ["Al", 4.359, 4.629, 13.778], ["Al", 4.354, 2.21, 14.963], ["Cu", 1.921, 1.507, 15.314], ["Al", 1.842, 4.04, 15.659], ["Al", 4.358, 4.606, 16.841], ["Cu", 3.1, 2.414, 17.186], ["Al", 0.667, 1.711, 17.537], ["Al", 1.842, 4.017, 18.722], ["Cu", 4.275, 3.332, 19.054], ["Al", 3.014, 1.136, 19.399], ["Al", 0.665, 1.725, 20.589], ["Cu", 0.583, 4.25, 20.922], ["Al", 3.013, 3.571, 21.269], ["Al", 3.025, 1.125, 22.454], ["Cu", 1.775, 5.199, 22.795], ["Al", 0.574, 3.002, 23.135], ["Al", 3.054, 3.653, 24.288], ["Cu", 1.869, 1.436, 24.696], ["Al", -0.583, 1.252, 24.956]]}, "run_times": ["r²SCAN relaxation of a bulk crystal, in VASP, 2 runs (6 atoms): 89 to 274 s each on 16 vCPUs (AMD EPYC).", "r²SCAN bands of a bulk crystal, in VASP (6 atoms): 454 s on 32 vCPUs (AMD EPYC).", "PBEsol relaxation of a bulk crystal, in VASP, 2 runs (6 atoms): 40 to 126 s each on 16 vCPUs (AMD EPYC).", "PBEsol bands of a bulk crystal, in VASP (6 atoms): 163 s on 32 vCPUs (AMD EPYC).", "RPBE relaxation of a bulk crystal, in VASP, 2 runs (6 atoms): 39 to 134 s each on 16 vCPUs (AMD EPYC).", "RPBE bands of a bulk crystal, in VASP (6 atoms): 176 s on 32 vCPUs (Intel Xeon).", "PBEsol relaxation of a film, in VASP, 2 runs (30 atoms): 1,526 to 2,273 s each on 32 vCPUs (AMD EPYC).", "r²SCAN relaxation of a film, in VASP (30 atoms): 4,990 s on 32 vCPUs (AMD EPYC).", "r²SCAN single point of a film, in VASP, 2 runs (30 atoms): 2,438 to 2,806 s each on 32 vCPUs (AMD EPYC, Intel Xeon).", "r²SCAN bands of a film, in VASP (30 atoms): 4,781 s on 32 vCPUs (Intel Xeon).", "r²SCAN single point of a bulk crystal, in VASP (6 atoms): 429 s on 16 vCPUs (Intel Xeon).", "PBEsol bands of a film, in VASP (30 atoms): 2,438 s on 32 vCPUs (AMD EPYC).", "PBEsol single point of a bulk crystal, in VASP (6 atoms): 196 s on 16 vCPUs (AMD EPYC).", "RPBE bands of a film, in VASP (30 atoms): 3,195 s on 32 vCPUs (AMD EPYC).", "RPBE single point of a bulk crystal, in VASP (6 atoms): 186 s on 16 vCPUs (AMD EPYC)."]}